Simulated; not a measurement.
{"formula": "Zr0.875Cr0.125O2", "space_group": "P2_1/c", "property": "random alloy", "of": {"alloy": "Zr1-xCrxO2", "x": 0.125}, "method": {"name": "r²SCAN on a special quasirandom cell of 48 atoms, at 0 K and without the entropy of mixing; the gap is HSE06's without spin–orbit coupling, from that cell's highest filled level to its lowest empty one", "program": "The DFT code, and icet 4.0 for the arrangement", "known_error": "In our tests on 44 magnetic insulators of 3d metals, HSE06 missed the measured gap, mostly an edge of absorption, by 0.7 eV on average, and was usually too wide."}, "notes": ["The gap is that of one small arrangement, whose outermost levels may lie on a few atoms, so it can differ in a larger cell.", "In our tests two codes' mixing energies differed by up to 1.3 meV per atom, which here would be 0.04 eV in the interaction parameter.", "Without a U, r²SCAN's gap in a compound with moments on an open d shell can be several times too narrow, or missing.", "r²SCAN can choose the wrong magnetic order for an end member, or give one to a crystal that really has none.", "The cell holds only 2 Cr atoms, so it is a rough stand-in for a random alloy.", "The distances are means over each shared site's 7 nearest atoms."], "structure": {"cell": {"a": 5.107, "b": 5.18, "c": 5.267, "beta": 99.66}, "sites": [[{"Zr": 0.875, "Cr": 0.125}, "4e", 0.2239, 0.0426, 0.2921], ["O", "4e", 0.0501, 0.7423, 0.519], ["O", "4e", 0.4311, 0.1653, 0.6564]], "relaxed_in": "r²SCAN", "starting_structure": "one between the relaxed ZrO2 and CrO2, both begun in the structure of ZrO2, which is a measured one from the Crystallography Open Database"}, "values": {"band_gap_eV": 2.85, "mixing_energy_meV_per_atom": 33.6, "interaction_parameter_eV_per_shared_site": 0.922, "formation_energy_eV_per_atom": -3.49, "net_spin_moment_μB_per_atom": 0.0, "mean_sizes_of_spin_moments_in_atomic_spheres_μB": {"Cr": 1.77}, "density_g_per_cm3": 5.72, "volume_Å3_per_atom": 11.45, "volume_above_vegards_law_percent": 0.3, "mean_nearest_neighbour_distances_Å": {"Zr–O": 2.15, "Cr–O": 2.04}}, "ground_state": {"method": "r²SCAN", "program": "dft", "energy_above_hull_meV_per_atom": 57}, "notes_on_the_results": {"notes": ["Among measured and predicted phases the hull is of ZrO2 (P2_1/c) and CrO2 (P4_2/mnm), and lies 23 meV per atom below the end members in this structure, from which the mixing energy is taken.", "The cell's spins were started in the antiferromagnetic order that was found for CrO2. No other start was tried, so a lower state may exist, and a real alloy's spins may be disordered. The mixing energy is taken from each end member's own lowest state, which for ZrO2 has no moments.", "The search for the arrangement kept half of the Cr atoms on the sites of each direction of spin, as a random alloy has them on average.", "The structure is the supercell's average, in ZrO2's symmetry, and the atoms lie up to 0.15 Å from its sites. A learned potential took the relaxation's first steps, and DFT finished it.", "The formation energy is relative to antiferromagnetic bcc Cr, ω-Zr (lower in r²SCAN than its usual form) and O₂ molecules."]}, "run_times": {"this_property": ["r²SCAN single point, 2 runs (12 atoms): 11 s (72 k-points, spin-polarised) and 20 s (280 k-points) on 4 vCPUs (Intel Xeon).", "r²SCAN single point (48 atoms, 80 k-points, spin-polarised): 89 s on 16 vCPUs (AMD EPYC).", "r²SCAN relaxation (12 atoms, 72 k-points, 5 steps): 11 s on 4 vCPUs (Intel Xeon).", "r²SCAN relaxation (48 atoms, 36 k-points, spin-polarised, 6 steps): 3.8 min on 16 vCPUs (Intel Xeon).", "r²SCAN single point with band energies, 3 runs: from 6 s (12 atoms, 72 k-points, bands at 148 k-points) to 7.9 min (48 atoms, 80 k-points, bands at 52 k-points, spin-polarised) on 16 vCPUs (Intel Xeon), summing to 16 min.", "r²SCAN single point with band energies, 2 runs (12 atoms, 72 k-points): 5 s (bands at 31 k-points) and 10 s (bands at 10 k-points) on 4 vCPUs (Intel Xeon).", "The learned potential PET-OMat, first guess at the structure, which DFT may not use (12 atoms): 14 s on 4 vCPUs (AMD EPYC).", "r²SCAN single point, 15 runs (12 atoms): from 9 s (120 k-points, spin-polarised, light settings) to 30 s (150 k-points, spin-polarised, light settings) on 4 vCPUs (Intel Xeon), summing to 4.5 min.", "r²SCAN single point, 15 runs (spin-polarised): from 4 s (24 atoms, 60 k-points, light settings) to 37 s (12 atoms, 360 k-points) on 16 vCPUs, summing to 2.4 min.", "r²SCAN relaxation, 3 runs (12 atoms, spin-polarised): from 11 s (150 k-points, 9 steps) to 37 s (160 k-points, 7 steps) on 16 vCPUs, summing to 72 s.", "r²SCAN single point with band energies, 3 runs (12 atoms, 360 k-points, spin-polarised): from 8 s (bands at 17 k-points) to 16 s (bands at 327 k-points) on 16 vCPUs (AMD EPYC), summing to 33 s.", "The learned potential PET-OMat, relaxations of the shaken end members, with the choice of their supercell (48 atoms): 41 s on 4 vCPUs (AMD EPYC).", "icet and the learned potential PET-OMat, search for a special quasirandom structure, and its relaxation to start DFT from, 2 runs (48 atoms): 26 to 35 s each on 4 vCPUs.", "HSE06 single point with band energies (48 atoms, 18 k-points, bands at 3 k-points, spin-polarised): 18 min on 32 vCPUs (Intel Xeon).", "Together these used 17 vCPU-hours.", "Its runs, timed or not, include those on its pure end members."]}}